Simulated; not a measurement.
{"formula": "BaSi4O9", "space_group": "P-6c2", "property": "point defect", "of": {"defect": "Ba vacancy"}, "method": {"name": "r²SCAN supercell at one k-point, searched from several starting structures in PBEsol, corrected for its size, and set against HSE06's band edges, with the energies of the states that are stable or nearly so from a larger supercell of 224 atoms", "program": "VASP 6.6.1, with our DFT code for the band edges and the permittivity, and pydefect 0.10.1 for the correction", "known_error": "This sort of defect wasn't checked systematically, but donors' levels deeper than 0.1 eV were 0.4 eV from measured ones on average, and anion vacancies' 0.6 eV, and localised holes were up to 0.8 eV too deep; formation energies were 0.5 eV off for Schottky and Frenkel pairs, nearly all in halides, and a like calculation of neutral oxygen vacancies was 0.8 eV off; those tests had no larger supercell."}, "notes": ["Charges from +2 to −2 were calculated, in a supercell of 84 atoms whose images lie 11.3 Å apart. There, at one mean-value k-point, away from Γ, VASP relaxed 23 defect structures with PBEsol, and then, with r²SCAN, the best at each charge that the defect held. A relaxation stops, often at its first step in the second functional, once it is predicted to gain under 4 meV more in the first or 8 meV in the second, and that gain is counted. One that runs out of steps may have up to 50 meV left. The size correction (after Kumagai and Oba) uses a static permittivity of 7.6 to 8.3 by axis.", "At a charge of 0 or above, the vacancy's holes can bond the anions around it in many ways. So further starting structures brought those anions together, or moved one towards the empty site. The most promising new structures, if any, were also relaxed in r²SCAN, and count where it finds them clearly lower. A still lower one isn't ruled out.", "The remaining notes are on the crystal's structure and ground state.", "The gap in r²SCAN is typically 20 to 30% too narrow, by our tests."], "caution": "Some of these results are doubtful; see the notes after them.", "values": {"host_band_gap_eV": 6.19, "stable_charges": [0, -1, -2], "further_charges_may_be_stable": true, "transition_levels": [{"charges": "0/-1", "above_valence_band_eV": null, "below_conduction_band_eV": null}, {"charges": "-1/-2", "above_valence_band_eV": 1.92, "below_conduction_band_eV": 4.27, "kind": "hole localised at the defect"}], "formation_energy_with_fermi_level_at_valence_band_top_eV": {"+2": 6.22, "0": null, "-1": 5.67, "-2": 7.59}, "formation_energy_with_fermi_level_in_mid_gap_eV": 1.41, "growth_for_these_energies": {"favours_the_defect": "most", "chemical_potentials_from_elements_at_0_K_eV": {"Ba": -6.17}, "in_equilibrium_with": ["the phases into which the crystal would decompose, in its place", "O₂ gas at 1000 K and 1 bar", "solid SiO₂ from the Materials Project", "solid BaSi₂O₅ from the Materials Project"]}, "opposite_growth": {"chemical_potentials_from_elements_at_0_K_eV": {"Ba": -2.74}, "in_equilibrium_with": ["the phases into which the crystal would decompose, in its place", "elemental Si", "solid SiO₂ from the Materials Project", "solid BaSi₂O₅ from the Materials Project"], "adds_to_formation_energy_eV": 3.43}, "unpaired_electrons": {"-1": 1, "-2": 0}, "capture_of_a_carrier": {"charge_before": -1, "captures": "electron", "zero_phonon_line_eV": 4.27, "relaxation_energy_eV": 1.47, "mean_phonon_energy_meV": 90, "huang_rhys_factor": 16.2, "classical_barrier_to_nonradiative_capture_eV": 1.33, "emission_peak_if_radiative_eV": 2.8, "emission_width_at_300_K_eV": 0.88}}, "structure": {"cell": {"a": 6.511, "c": 9.376}, "sites": [["Ba", "2a", 0, 0, 0], ["Si", "2c", "1/3", "2/3", 0], ["Si", "6k", 0.4544, 0.0328, 0.25], ["O", "6k", 0.4024, 0.2567, 0.25], ["O", "12l", 0.1102, 0.4395, 0.107]], "relaxed_in": "r²SCAN", "starting_structure": "a calculated one from the Materials Project"}, "ground_state": {"method": "r²SCAN", "program": "our DFT code", "energy_above_hull_meV_per_atom": 9, "magnetic_order": "none"}, "notes_on_the_results": {"notes": ["Aligned by the mean electrostatic potential, HSE06's valence-band top lies 0.87 eV below r²SCAN's, and its conduction-band bottom 0.32 eV above r²SCAN's, whose gap is 5.00 eV with the supercell's settings. Unless it is said below, a deep level stays put while those edges move, so its depth changes by that edge's shift.", "With r²SCAN, VASP also relaxed the states that are stable or nearly so in a larger supercell, of 224 atoms whose images lie 14.7 Å apart, and corrected them likewise. That changed their energies by 0.00 eV at −1 with the hole trapped and +0.01 eV at −2. The results include those changes, while the structures, the relaxation that follows a capture and any other state's energy are the first cell's. Counting from the valence-band top, the first cell alone gave (0/−1) not settled; (−1/−2) at 1.91 eV.", "The level (0/−1) isn't given: a further hole may well be held like the one before it, but this method can't show how deeply. At the level (−1/−2) the hole is localised on a single O (one with 2 Si neighbours). Its energy is taken from the orbital that it empties, in the distorted cell with that orbital filled, since r²SCAN would spread it out, and moves with the valence-band top from r²SCAN to HSE06. It isn't known whether the defect can turn positive.", "At a charge of −2, its 12 nearest O (at first 2.77 to 3.28 Å away) move about 0.05 Å outwards. At a charge of −1 the defect has the localised hole. 75% of its orbital is on one O, with 15% in all on two more O nearby. The first O's 2 bonds to Si, of 1.58 to 1.73 Å, lengthen by between 0.09 and 0.14 Å.", "At a charge of +2 it or the atoms near it can rearrange, but the best such structure that was found misses being stable by 0.79 eV where it comes nearest: one O atom nearby moves 1.3 Å, and then has 1 O at 1.51 Å and 1 Si at 1.68 Å, while 3 other O atoms move 0.7 to 1.2 Å, and 4 atoms have between them formed 2 O–O bonds of 1.51 Å.", "These energies put the crystal 9 meV per atom above its competing phases of other formulas, which is within the functional's error, so it is taken as level with them, which narrows the chemical potentials' range or fixes them.", "At a charge of −1 the defect can capture an electron from the conduction-band bottom, which frees 4.27 eV. The atoms then move, by 2.1 amu^½ Å in mass-weighted distance, and give 1.47 eV to phonons, so the emission peaks at 2.80 eV. Of that relaxation, 0.46 eV is the correction for the cell's size, mostly for the ions' polarisation beyond it. The motion and its forces are only those within the cell. By the forces that set off that motion, the phonons' mean energy is 90 meV, and so the Huang–Rhys factor is 16. That makes the band 0.86 eV wide at half its height in the cold, and 0.88 eV at 300 K. The two states' parabolas cross 1.3 eV up, which is the classical barrier to capture without light. Any error in HSE06's gap passes into these energies. Stiff modes rule the phonons' mean energy, so the Huang–Rhys factor is a lower bound. In our tests in GaN, this method's emission peaks were 0.15 to 0.9 eV too low.", "These further numbers aren't settled. By r²SCAN's own states, at +2, 0 and −2, without the trapped one, (+2/0) lies 0.05 eV above the valence-band top, and (0/−2) lies 0.64 eV above the valence-band top.", "By this method a hole also traps itself in the perfect crystal, by 0.69 eV, so no more than the rest of its depth binds it to the defect.", "These numbers aren't settled, and are only for information. With the Fermi level at the valence-band top, the formation energy came out at 5.42 eV or less at a charge of 0. A bound isn't a run's energy, but that of the next charge with a weakly bound carrier added.", "O₂ is taken as no richer than at 1000 K and 1 bar, and all else is at 0 K. With the Fermi level less than 2.39 eV below the conduction-band bottom its energy is below zero, so it would form until it had pushed the Fermi level back.", "The size correction reaches 1.5 eV in the first supercell, so the energy at a charge of −2 is less sure. Only the nearest neighbours are listed, so longer bonds may be left out. HSE06 often makes so wide a gap too narrow, by a few tenths of an eV or, in the widest, by over 2 eV, so levels may lie further from one edge or both than is given, and one just inside the true gap may be missed. The edges' error also passes into the formation energies of charged states, and of those with a shallow or localised carrier."]}, "run_times": {"this_property": ["Our DFT code, r²SCAN single point (28 atoms, 48 k-points): 16 s on 4 vCPUs (Intel Xeon 6975P-C).", "Our DFT code, HSE06 single point with band energies (28 atoms, 18 k-points, bands at 2 k-points): 70 s on 16 vCPUs (AMD EPYC).", "Our DFT code, r²SCAN single point with band energies (28 atoms, 75 k-points, bands at 4 k-points): 17 s on 4 vCPUs (AMD EPYC).", "Our DFT code, r²SCAN DFPT Γ-point phonons, permittivity and Born charges with their ground state (28 atoms, 48 k-points, further k-points of its own for the field's response): 5 s on one H100 GPU.", "pydefect, finite-size charge corrections, 24 runs: 1 to 4 s each on 4 vCPUs, summing to 54 s.", "Its runs, timed or not, include those on the perfect crystal, and any on an element, but not those behind its hull of competing phases."]}}